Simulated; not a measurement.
{"formula": "Ca12Al14O33", "space_group": "I-4", "property": "second-order optical susceptibility", "method": {"name": "r²SCAN perturbation theory to third order, for the electrons at low frequency with the ions held", "program": "The DFT code for the response for the crystal's structure, with our own scripts for the figures over directions", "known_error": "In our tests on 17 crystals with gaps over 1.5 eV in r²SCAN, a main entry was typically 15% from the one measured with infrared light and at worst 3 times it, in NaNO₂, and small entries were far rougher."}, "notes": ["The response has local fields but no excitons, and keeps r²SCAN's own gap, which is about 2.3 eV on its k-mesh, though a mesh can miss the band edges.", "d is half of χ⁽²⁾, in Voigt's notation with x, y and z along a, b and c. Symmetry, and Kleinman's at low frequency, gives the entries that aren't listed, and all change sign in the inverted crystal.", "A powder's d is Kurtz and Perry's root mean square over orientations, which ignores phase matching. The largest d is a size, without its sign.", "Miller's ratio is the powder's d over the cube of the mean linear susceptibility.", "The remaining notes are on the crystal's structure and ground state.", "The gap in r²SCAN is typically 20 to 30% too narrow, by our tests."], "values": {"powder_d_pm_per_V": 0.1, "largest_d_with_pump_and_harmonic_polarised_alike_pm_per_V": 0.14, "light_polarised_for_that_d": "at θ = 55° from z and φ = −5° from x", "d_pm_per_V": {"d31": 0.12, "d14": -0.02}, "refractive_indices_for_light_polarised": {"across c": 1.639, "along c": 1.645}, "miller_ratio_pm_per_V": 0.021}, "measured": ["Measured on Ca12Al14O33 (cubic, I-43d): refractive index 1.608 (at 589 nm, may contain some hydroxyl).", "Measured on Ca12Al14O33 (mayenite, I-43d): refractive index 1.643 (at 589 nm).", "Measured on Ca12Al14O33 (I-43d): refractive index 1.608 (at 589 nm)."], "structure": {"cell": {"a": 12.002, "c": 11.903}, "sites": [["Ca", "4e", 0, 0, 0.3213], ["Ca", "4f", 0, 0.5, 0.5144], ["Ca", "8g", 0.1113, 0.2468, 0.1227], ["Ca", "8g", 0.1352, 0.7543, 0.6232], ["Al", "2a", 0, 0, 0], ["Al", "2c", 0, 0.5, 0.25], ["Al", "8g", 0.0165, 0.7692, 0.8567], ["Al", "8g", 0.0181, 0.7304, 0.3925], ["Al", "8g", 0.1259, 0.2504, 0.6256], ["O", "2b", 0, 0, 0.5], ["O", "8g", 0.0353, 0.192, 0.7232], ["O", "8g", 0.0373, 0.308, 0.5249], ["O", "8g", 0.058, 0.5972, 0.3411], ["O", "8g", 0.0594, 0.8932, 0.9207], ["O", "8g", 0.0675, 0.3181, 0.9364], ["O", "8g", 0.0691, 0.1938, 0.3068], ["O", "8g", 0.1473, 0.7114, 0.816], ["O", "8g", 0.1534, 0.7797, 0.4273]], "relaxed_in": "r²SCAN", "starting_structure": "a calculated one from the Alexandria database"}, "ground_state": {"method": "r²SCAN", "program": "dft", "energy_above_hull_meV_per_atom": 17, "magnetic_order": "none"}, "notes_on_the_results": {"notes": ["The structure was relaxed with older ones."]}, "run_times": {"this_property": ["r²SCAN DFPT Raman tensors and χ⁽²⁾ with their ground state (59 atoms, 3×3×3 k-mesh, further k-points of its own for the field's response): 8.3 min on 16 vCPUs (Intel Xeon)."]}}